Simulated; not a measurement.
{"formula": "Sr3Mn2O8", "space_group": "R-3m", "property": "relaxed structure and formation energy", "method": {"name": "r²SCAN+U (U = 1.7 eV on Mn)", "program": "dft", "known_error": "On oxides and halides with a U in our tests, it missed measured formation enthalpies by 0.03 eV per atom and volumes by 1% on average. Its competing phases and elements may have used one too. Put on one zero, their energies agreed within 0.13 meV per atom in nine of ten, but about one magnetic run in fifty ended in another state."}, "notes": ["A learned potential took the relaxation's first steps, and DFT finished it. No distortion of lower symmetry was looked for, except any that an order of spins or orbitals brings, so the crystal may be unstable against one.", "The hull is built from a list of measured and predicted phases of these elements, in the same method. Most of those were relaxed by a learned potential and then loosely by DFT, which in a few left the potential's cell as it was.", "The energies of the metals with a U, and of O₂, F₂ and Cl₂, each have a shift that is fitted to measured formation enthalpies.", "A label such as Sr1 counts that element's sites, in the structure's order.", "The formation energy is relative to fcc Sr (ferromagnetic in r²SCAN, unlike the real metal; the moments lower that metal by about 8 meV per Sr atom), Mn's fitted energy and O₂'s fitted energy.", "Our list of phases has no other structure of this formula, so none was compared.", "Its gap is called direct or indirect in the zone of the magnetic cell, which is twice as large as the crystal's primitive cell and folds its bands.", "In our tests on oxides, the gap in r²SCAN with a U missed measured ones by 0.5 eV on average, and was about as often too wide as too narrow.", "r²SCAN+U can choose the wrong magnetic order, or give one to a crystal that really has none."], "caution": "Some of these results are doubtful; see the notes after them.", "structure": {"cell": {"a": 5.523, "c": 20.246}, "sites": [["Sr", "3a", 0, 0, 0], ["Sr", "6c", 0, 0, 0.2044], ["Mn", "6c", 0, 0, 0.4062], ["O", "6c", 0, 0, 0.3238], ["O", "18h", 0.1661, 0.8339, 0.5651]], "relaxed_in": "r²SCAN+U (U = 1.7 eV on Mn)", "before_relaxation": {"source": "a guess, made by putting other elements into another crystal's structure, and relaxing or resizing it with learned potentials", "space_group": "R-3m", "cell": {"a": 5.55, "c": 20.115}, "sites": [["Sr", "3a", 0, 0, 0], ["Sr", "6c", 0, 0, 0.2042], ["Mn", "6c", 0, 0, 0.407], ["O", "6c", 0, 0, 0.3239], ["O", "18h", 0.1662, 0.8338, 0.5648]]}}, "values": {"formation_energy_eV_per_atom": -2.439, "energy_above_hull_meV_per_atom": 30, "band_gap_eV": 2.23, "gap_is_direct": true, "least_direct_gap_eV": 2.23, "density_g_per_cm3": 4.66, "volume_Å3_per_atom": 13.71, "magnetic_order": "antiferromagnetic", "kind_of_order_is_decided_in_this_method": true, "net_moment_μB_per_formula_unit": 0.0, "dimensions_of_bonding": 3, "is_polar": false, "nearest_neighbours_Å": {"Mn–O": 1.67, "Sr–O": 2.42}, "neighbours": {"Sr1": "12 O (6 at 2.61 and 6 at 3.19 Å) [distorted SrO₁₂ icosahedron]", "Sr2": "10 O (1 at 2.42, 3 at 2.63 and 6 at 2.82 Å)", "Mn": "4 O (1 at 1.67 and 3 at 1.69 Å) [MnO₄ tetrahedron]", "O1": "1 Mn at 1.67 Å and 4 Sr (1 at 2.42 and 3 at 3.19 Å)", "O2": "1 Mn at 1.69 Å and 4 Sr (1 at 2.61, 1 at 2.63 and 2 at 2.82 Å)"}, "shortest_distances_of_other_pairs_Å": {"Sr–Mn": 3.38, "Sr–Sr": 3.54, "Mn–Mn": 3.8}, "lowest_mixture_of_other_formulas": [{"formula": "SrMnO3", "space_group": "C222_1", "share_of_atoms": 0.769, "formation_energy_eV_per_atom": -2.551, "structure_is_from": "the Materials Project"}, {"formula": "SrO2", "space_group": "C2/c", "share_of_atoms": 0.231, "formation_energy_eV_per_atom": -2.196, "structure_is_from": "OQMD"}], "energy_above_that_mixture_meV_per_atom": 30}, "notes_on_the_results": {"notes": ["Through its 12 O, Sr1 shares faces with 8 Sr, and edges with 6 Sr and 6 Mn. Through its 10 O, Sr2 shares faces with 7 Sr, edges with 3 Mn, and corners with 6 Sr and 4 Mn. Through its 4 O, Mn shares edges with 6 Sr, and corners with 4 Sr.", "The SrO₂ in the mixture lies 9 meV per atom below a measured form, which is in space group I4/mmm (COD 1010114).", "The relaxed crystal is itself among the listed phases, one built by analogy with a form of Sr₃V₂O₈.", "Occupations of the d shells' natural orbitals, out of 1 for each spin, with U = 1.7 eV on Mn: Mn, majority 0.99 × 2, 0.48 × 3 and minority 0.39 × 2, 0.38, 0.26 × 2.", "The electrons with a U may settle in several states, and this is the lowest that a search found in this cell."]}, "run_times": {"relaxation_and_ground_state": ["The learned potential PET-OMat, first guess at the structure, which DFT may not use (13 atoms): 8 s on 4 vCPUs (Intel Xeon).", "r²SCAN+U single point, 15 runs: from 5 s (13 atoms, 36 k-points, light settings) to 20 s (13 atoms, 256 k-points, spin-polarised) on 4 vCPUs (AMD EPYC), summing to 3.1 min.", "r²SCAN+U single point, 3 runs (26 atoms, spin-polarised): from 9 s (32 k-points, light settings) to 23 s (128 k-points) on 16 vCPUs (AMD EPYC), summing to 42 s.", "r²SCAN+U search for the lowest filling of the orbitals, 2 runs (spin-polarised, light settings): 8 s (13 atoms, 16 k-points) and 13 s (26 atoms, 9 k-points) on 4 vCPUs (AMD EPYC).", "r²SCAN+U relaxation (13 atoms, 4×4×4 k-mesh, spin-polarised, 5 steps): 8 s on 16 vCPUs (AMD EPYC).", "r²SCAN+U single point with band energies, 2 runs (26 atoms, 128 k-points, spin-polarised): 30 s (bands at 23 k-points) and 40 s (bands at 78 k-points) on 16 vCPUs (AMD EPYC).", "Together these used 46 vCPU-minutes."]}}